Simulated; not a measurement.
{"material": "amorphous Sb₂₆Ge₁₂Te₆₂", "family": "selector and phase-change alloys", "design": {"base": "Te", "second": "Ge", "second_percent": 12, "third": "Sb", "third_percent": 26, "fourth": null, "fourth_percent": 0}, "nominal_atomic_percent": {"Ge": 12.0, "Sb": 26.0, "Te": 62.0}, "method": "One cell of this glass, which learned potentials quenched from the melt and DFT then relaxed. One cell's values scatter about the glass's. The melts were cooled under a load, which was chosen to bring six trial glasses near their measured densities. So fast a quench leaves more disorder than a real glass has, and the composition may really crystallise or unmix. VASP then calculated the cells in r²SCAN+rVV10 at one k-point, without spin. A cell counts as relaxed if no force is over 0.15 eV/Å. A learned potential proposes how the ions follow a strain or a field, and directions in which it slides are pinned. That can leave one cell's modulus a fifth too high. The moduli are Voigt's averages, an upper bound. Neighbours are counted within 0.4 Å of the sum of their covalent radii but not across four-membered rings, and their means are over the atoms. The mean bond length averages each kind of bond's median. The formation energy is from the elements' crystals and molecules, whose runs had their own cutoff and k-meshes, with no correction. The electrons' responses are plain r²SCAN's. The spectrum is of independent electrons on a finer mesh, with the empty bands raised by HSE06's shift. Tauc's line is fitted where α is 100,000 to 400,000 per cm. The index is at 1550 nm, from that spectrum alone. The index leaves out the defects' absorption, below the Tauc gap or under 0.25 eV in r²SCAN. A nearly gapless cell's index can be a fifth from the others'.", "check_against_measurements": {"summary": "Against measurements on chalcogenide films and glasses, this method's mean error, and its root-mean-square error in a change, were: density 3% low and 4% (32 cases, and 1 with no value); Young's modulus 14% low and 20% (32 cases); index 7% high and 11% (18 cases); dielectric constant κ 4% high and 24% (8 cases, and 2 with no value); Tauc gap 22% low and 29% (27 cases). Over amorphous materials of all sorts, they were 1% high and 2% for 50 bond lengths, and 1% high and 13% for 53 coordination numbers. Between like materials the Tauc gap did no better than predicting no change. There were too few cases to judge dielectric constant κ. No formation energy or thermal conductivity was compared.", "properties": {"density": {"bar": "met", "least_change_taken_as_resolved": "10%"}, "Young's modulus": {"bar": "missed, with an error in a change of 20%, against a bar of 13% and 44% for predicting no change", "least_change_taken_as_resolved": "22%"}, "refractive index": {"bar": "missed, with an error in a change of 11%, against a bar of 3.5% and 22% for predicting no change", "least_change_taken_as_resolved": "13%"}, "mean bond length": {"bar": "missed, with an error in a change of 2.7% among films, against a bar of 2% and 22% for predicting no change", "least_change_taken_as_resolved": "4%"}, "mean coordination number": {"bar": "missed, with an error in a change of 13% (15% among films), against a bar of 10% and 69% for predicting no change", "least_change_taken_as_resolved": "17%"}}, "failed": {"Tauc gap, between like materials": "an error in a change of 29%, against a bar of 9% and 24% for predicting no change"}}, "atoms_in_the_cell": {"Ge": 12, "Sb": 26, "Te": 62}, "density_g_per_cm3": 5.707, "youngs_modulus_gpa": 22.014, "mean_coordination": 2.72, "mean_bond_length_angstrom": 2.829, "formation_energy_ev_per_atom": 0.015, "bulk_modulus_gpa": 17.226, "shear_modulus_gpa": 8.552, "failures": [], "structure_from_the_learned_potential": {"cubic_cell_side_angstrom": 15.025, "positions_angstrom": {"Ge": [[2.7, 5.8, 10.793], [6.436, 13.465, 1.938], [9.111, 0.208, 14.21], [0.728, 12.302, 12.035], [4.787, 11.66, 1.24], [12.054, 0.299, 1.913], [10.223, 9.67, 0.839], [13.648, 7.544, 5.225], [0.197, 6.707, 8.488], [8.368, 9.077, 12.479], [8.114, 6.968, 5.75], [12.539, 4.613, 0.642]], "Sb": [[9.188, 13.203, 9.305], [1.501, 5.056, 2.691], [0.892, 13.885, 8.485], [6.433, 7.713, 9.38], [0.395, 14.904, 12.778], [4.489, 6.134, 5.897], [4.65, 13.773, 6.036], [7.855, 13.802, 5.742], [5.519, 0.76, 13.168], [12.329, 9.31, 8.355], [5.971, 0.411, 9.395], [12.293, 14.943, 6.899], [3.934, 8.735, 12.842], [2.109, 14.672, 0.134], [4.638, 2.364, 2.315], [5.49, 10.22, 5.936], [14.971, 8.466, 12.519], [10.276, 5.491, 3.601], [9.433, 4.242, 13.772], [10.189, 1.716, 10.748], [11.429, 5.186, 7.966], [0.537, 14.886, 4.218], [11.453, 11.728, 12.872], [3.337, 8.256, 2.399], [7.942, 2.776, 5.463], [1.085, 2.723, 9.617]], "Te": [[7.274, 4.508, 3.376], [3.906, 12.853, 14.029], [9.768, 13.514, 1.038], [8.506, 0.982, 8.238], [5.383, 9.2, 0.37], [7.008, 5.287, 7.559], [11.067, 7.962, 6.17], [4.146, 14.595, 2.924], [10.204, 12.473, 6.7], [13.448, 13.703, 0.191], [5.693, 12.304, 8.245], [11.142, 10.785, 3.048], [3.306, 2.27, 14.732], [11.933, 9.172, 14.007], [8.554, 11.323, 14.676], [13.819, 10.234, 3.067], [1.715, 6.702, 14.079], [8.659, 0.59, 3.742], [0.646, 8.043, 1.232], [9.284, 7.335, 10.492], [4.45, 1.34, 7.177], [1.269, 10.555, 13.92], [7.853, 14.027, 12.276], [2.527, 0.648, 10.923], [7.822, 9.294, 7.354], [12.776, 13.921, 4.182], [5.888, 2.717, 11.124], [6.086, 10.089, 11.312], [4.969, 6.128, 12.086], [8.836, 7.619, 1.689], [10.748, 3.359, 5.65], [1.91, 8.339, 10.433], [0.715, 4.439, 11.845], [11.927, 5.516, 13.328], [0.334, 12.514, 1.842], [3.17, 4.39, 8.626], [12.94, 7.056, 9.98], [3.989, 5.411, 1.39], [11.28, 1.496, 13.592], [14.938, 9.114, 7.185], [7.68, 6.495, 14.452], [14.859, 1.361, 6.572], [3.039, 11.092, 3.165], [13.959, 2.046, 2.783], [11.606, 14.302, 10.273], [8.483, 4.678, 10.99], [3.912, 8.251, 7.693], [1.935, 12.749, 6.12], [7.283, 1.916, 0.04], [1.809, 7.007, 4.769], [13.611, 12.503, 7.406], [12.898, 6.415, 2.512], [13.613, 11.148, 11.073], [2.561, 2.808, 4.185], [10.385, 3.435, 1.634], [12.415, 2.903, 9.494], [14.649, 3.09, 0.295], [13.882, 5.098, 6.523], [7.37, 11.696, 3.867], [9.951, 10.613, 10.693], [2.288, 11.848, 10.017], [5.962, 7.863, 4.155]]}}, "structure_relaxed_by_dft": {"cubic_cell_side_angstrom": 15.149, "positions_angstrom": {"Ge": [[2.47, 6.022, 10.722], [6.722, 13.413, 1.859], [9.168, 0.132, 14.278], [0.728, 12.612, 12.264], [4.866, 11.731, 1.318], [12.459, 0.149, 1.951], [10.377, 9.677, 0.872], [13.694, 7.946, 5.338], [0.093, 7.133, 8.572], [8.444, 9.043, 12.558], [8.04, 6.317, 5.452], [12.552, 4.684, 0.432]], "Sb": [[9.19, 12.978, 9.369], [1.565, 5.046, 2.652], [1.526, 14.757, 8.58], [6.562, 7.671, 9.314], [15.064, 14.867, 13.537], [4.291, 6.107, 6.034], [4.616, 13.638, 6.039], [8.131, 13.662, 5.712], [5.491, 0.642, 13.382], [12.288, 9.665, 8.306], [5.847, 0.139, 9.537], [12.892, 0.579, 6.903], [3.989, 8.803, 12.863], [2.089, 14.846, 0.44], [4.783, 2.442, 2.214], [5.781, 10.126, 6.069], [15.14, 8.644, 12.602], [10.489, 5.517, 3.46], [9.314, 4.245, 13.886], [10.012, 1.58, 10.901], [11.574, 5.392, 7.882], [0.89, 14.613, 4.267], [11.671, 11.667, 13.019], [3.504, 8.241, 2.385], [8.303, 2.563, 5.636], [0.197, 3.366, 9.281]], "Te": [[7.356, 4.295, 3.63], [3.878, 13.017, 14.337], [9.942, 13.581, 0.97], [8.448, 0.654, 8.452], [5.452, 9.315, 0.277], [6.87, 5.176, 7.634], [11.136, 8.097, 6.16], [4.659, 14.856, 3.072], [10.532, 12.585, 6.865], [13.644, 13.292, 0.401], [5.395, 12.177, 8.331], [11.207, 10.677, 3.204], [3.251, 2.242, 14.831], [12.314, 9.221, 14.369], [8.726, 11.341, 14.778], [13.864, 9.984, 3.322], [1.801, 6.871, 14.115], [9.157, 0.443, 3.925], [0.811, 8.099, 1.231], [9.202, 7.102, 10.63], [4.503, 1.087, 7.224], [1.503, 10.703, 13.905], [7.83, 14.061, 12.41], [1.268, 1.356, 10.899], [8.094, 9.279, 7.52], [13.195, 14.094, 4.384], [5.448, 2.455, 11.151], [6.234, 10.079, 11.359], [4.794, 6.069, 11.949], [8.854, 7.644, 1.639], [11.044, 3.509, 5.611], [1.887, 8.644, 10.427], [0.128, 5.103, 11.6], [11.698, 5.663, 13.315], [0.715, 12.313, 2.122], [2.825, 4.618, 8.55], [12.924, 7.442, 9.967], [3.971, 5.506, 1.248], [11.305, 1.483, 13.687], [14.951, 9.527, 7.185], [7.576, 6.506, 14.609], [0.292, 1.723, 6.405], [3.222, 11.12, 3.357], [14.509, 1.899, 2.291], [11.336, 14.221, 10.73], [8.128, 4.562, 11.241], [3.957, 8.448, 7.641], [1.843, 12.762, 6.226], [7.326, 1.768, 0.088], [1.802, 7.092, 4.686], [14.025, 13.659, 8.438], [13.039, 6.396, 2.348], [13.862, 11.29, 11.17], [2.838, 2.927, 4.192], [10.58, 3.363, 1.575], [12.26, 2.835, 9.491], [14.637, 3.204, 15.021], [14.074, 5.409, 6.471], [7.725, 11.646, 3.764], [10.182, 10.456, 10.854], [2.572, 12.727, 10.426], [6.011, 7.717, 4.233]]}}, "run_times": ["melt and quench on a learned NEP in LAMMPS, and an anneal on PET-MAD-S 1.6, 6 runs (100 atoms): 1,099 to 1,368 s each on 4 vCPUs (AMD EPYC).", "r²SCAN+rVV10 relaxation in VASP, 6 runs (100 atoms): 1,029 to 1,768 s each on 16 vCPUs (AMD EPYC, Intel Xeon).", "r²SCAN response to a field in VASP, 3 runs (100 atoms): 4,067 to 8,799 s each on 16 vCPUs (AMD EPYC).", "r²SCAN+rVV10 force constants in VASP, 2 runs (100 atoms): 851 to 1,010 s each on 16 vCPUs (AMD EPYC).", "r²SCAN+rVV10 elastic constants in VASP, 6 runs (100 atoms): 1,202 to 1,954 s each on 16 vCPUs (AMD EPYC, Intel Xeon).", "HSE06 levels in VASP, 4 runs (100 atoms): 164 to 318 s each on 16 vCPUs (AMD EPYC, Intel Xeon).", "r²SCAN optical spectrum in VASP, 4 runs (100 atoms): 520 to 906 s each on 16 vCPUs (AMD EPYC).", "r²SCAN response to a field in VASP, with no result: 121 s on 16 vCPUs (AMD EPYC)."]}